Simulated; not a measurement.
{"formula": "Mg2NiSn", "space_group": "P6_3/mmc", "property": "Bader charges", "method": {"name": "r²SCAN, with Bader's analysis of the density", "program": "our DFT code", "known_error": "In our tests on over 100 crystals, our DFT code's and VASP's mean charges of an element differed by 0.01 e in the median, and by about 0.3 e at most, in perchlorates, where our DFT code's match a calculation with all the electrons."}, "notes": ["A Bader charge is not an oxidation state: in a salt it's usually smaller, and in an alloy it also counts how the atoms share the space.", "Our own script averages the atoms' charges, and gives any maximum of the density on a bond between two like atoms of a non-metal or metalloid to those atoms.", "Electrons between the atoms, as in an electride, count as an atom's unless the density has a maximum there.", "The values leave out spin–orbit coupling."], "structure": {"cell": {"a": 4.455, "c": 8.44}, "sites": [["Mg", "4f", "1/3", "2/3", 0.5765], ["Ni", "2c", "1/3", "2/3", 0.25], ["Sn", "2b", 0, 0, 0.25]], "relaxed_in": "r²SCAN", "starting_structure": "a calculated one from the Alexandria database"}, "values": {"mean_charges_e": {"Mg": 1.49, "Ni": -2.02, "Sn": -0.97}, "mean_basin_volumes_Å3": {"Mg": 6.9, "Ni": 27.9, "Sn": 30.7}}, "ground_state": {"method": "r²SCAN", "program": "our DFT code", "energy_above_hull_meV_per_atom": 31, "magnetic_order": "none"}, "run_times": {"this_property": ["Our DFT code, r²SCAN single point with Bader charges (8 atoms, 726 k-points): 19 s on 4 vCPUs (AMD EPYC)."]}}